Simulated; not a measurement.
{"formula": "Nd3TaO7", "space_group": "Cmcm", "property": "Bader charges", "method": {"name": "r²SCAN, with Bader's analysis of the density", "program": "our DFT code", "known_error": "In our tests on ten compounds of lanthanides with 4f in the core, our DFT code's charge on the lanthanide was 0.03 to 0.08 e higher than VASP's, and no other element's differed by more."}, "notes": ["Sites are numbered by element in the order of the structure's list, and are given only where an element's atoms differ by 0.05 e or more.", "A Bader charge is not an oxidation state: in a salt it's usually smaller, and in an alloy it also counts how the atoms share the space.", "Our own script averages the atoms' charges, and gives any maximum of the density on a bond between two like atoms of a non-metal or metalloid to those atoms.", "The values leave out spin–orbit coupling.", "The remaining notes are on the crystal's structure and ground state.", "Nd is calculated as trivalent, with its 4f electrons held in the core, so their moment and levels are left out. Its PAW file is pslibrary's, regenerated with an added f projector that was set by agreement with VASP.", "The gap in r²SCAN is usually too narrow, but the 4f levels that are left out, above all Pr's and Tb's, can really lie inside a wide gap, and make the real one narrower still.", "The ground state's values with spin–orbit coupling are our DFT code's without it, plus the changes that VASP finds in r²SCAN, since our DFT code can't add it with our PAW files that hold 4f electrons in the core."], "caution": "The crystal's structure or ground state is in some doubt; see the notes after the results.", "values": {"mean_charges_e": {"Nd": 2.22, "Ta": 3.01, "O": -1.38}, "charges_of_unlike_sites_e": {"O1": -1.35, "O2": -1.43, "O3": -1.37}, "mean_basin_volumes_Å3": {"Nd": 16.5, "Ta": 8.9, "O": 14.2}}, "structure": {"cell": {"a": 10.979, "b": 7.499, "c": 7.671}, "sites": [["Nd", "4a", 0, 0, 0], ["Nd", "8g", 0.2262, 0.2969, 0.25], ["Ta", "4b", 0, 0.5, 0], ["O", "4c", 0, 0.4307, 0.25], ["O", "8g", 0.131, 0.0235, 0.25], ["O", "16h", 0.1259, 0.3133, 0.5351]], "relaxed_in": "r²SCAN", "starting_structure": "a calculated one from the Materials Project"}, "ground_state": {"method": "r²SCAN", "program": "our DFT code", "energy_above_hull_meV_per_atom": 7, "magnetic_order_without_4f_moments": "none"}, "notes_on_the_results": {"notes": ["The remaining notes are on the crystal's structure and ground state.", "The crystal lies 7 meV per atom above another structure of this formula, in space group Pnma."]}, "run_times": {"this_property": ["Our DFT code, r²SCAN single point with Bader charges (22 atoms, 128 k-points): 59 s on 4 vCPUs (AMD EPYC)."]}}